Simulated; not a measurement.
{"formula": "Sr3Mg4Au4", "space_group": "Immm", "property": "Mössbauer parameters", "of": {"nucleus": "197Au"}, "method": {"name": "r²SCAN", "program": "dft", "known_error": "Those of linear gold(I) were 11 to 38% too small, and those of square-planar gold(III) up to 1.9 mm/s off, most of all where the measured one is near zero."}, "notes": ["Spin–orbit coupling is left out, which can move the gradients at and beside Au. In our tests it moved some heavy elements' by next to nothing, and Bi's in Bi₂Se₃ by over half.", "Where the asymmetry is near 1, the signs and Vzz's axis say little.", "The line was fitted to shifts from −1.47 to +2.45 mm/s, so one outside that range may be further off."], "values": {"sites": {"Au1": {"isomer_shift_mm_per_s": null, "quadrupole_splitting_mm_per_s": -2.28, "Vzz_1e21_V_per_m2": -20.7, "asymmetry": 0.5, "Vzz_axis": "along c"}, "Au2": {"isomer_shift_mm_per_s": null, "quadrupole_splitting_mm_per_s": 1.57, "Vzz_1e21_V_per_m2": 13.4, "asymmetry": 0.81, "Vzz_axis": "along c"}}}, "structure": {"cell": {"a": 4.369, "b": 8.229, "c": 15.312}, "sites": [["Sr", "2a", 0, 0, 0], ["Sr", "4j", 0.5, 0, 0.3824], ["Mg", "8l", 0, 0.3084, 0.3223], ["Au", "4h", 0, 0.2035, 0.5], ["Au", "4i", 0, 0, 0.2254]], "relaxed_in": "r²SCAN", "starting_structure": "a calculated one from the Alexandria database"}, "ground_state": {"method": "r²SCAN", "program": "dft", "energy_above_hull_meV_per_atom": 3, "magnetic_order": "none"}, "notes_on_the_results": {"notes": ["The parameters are for atoms at rest. Velocities are for the γ ray of 77.3 keV. The splitting has the sign of eQVzz, for the ground level's tabulated quadrupole moment Q of +547 mb (Stone, IAEA, INDC(NDS)-0833, 2021). A site's number counts its element's sites in the structure's order.", "At Au1 the isomer shift comes out as +6.96 mm/s.", "At Au2 the isomer shift comes out as +6.07 mm/s.", "By Löwdin's projections in the DFT code, Au1's d orbitals hold 9.75 electrons, and dxy + dx²−y² − (dxz + dyz)/2 − dz² is 0.00, with z along the axis of Vzz; Au2's d orbitals hold 9.78 electrons, and dxy + dx²−y² − (dxz + dyz)/2 − dz² is 0.00, with z along the axis of Vzz. These counts move charge from anions to cations, so they compare only between sites with like neighbours, and to about 0.03 electron. A positive imbalance makes Vzz more positive, but uneven p orbitals, which aren't counted, often outweigh it.", "The isomer shift is against a source in Pt, from the density at the nucleus by a straight line that is fitted to the measured shifts of 12 sites. It misses those by nearly a fifth of their range, so the shift isn't given as a value."]}, "run_times": {"this_property": ["r²SCAN single point with electric field gradients (11 atoms, 960 k-points): 35 s on 4 vCPUs (AMD EPYC).", "r²SCAN single point with electric field gradients on a coarser k-mesh as a check (11 atoms, 384 k-points): 50 s on 4 vCPUs (Intel Xeon).", "r²SCAN single point (11 atoms, 384 k-points): 13 s on 16 vCPUs (AMD EPYC).", "Together these used 9.1 vCPU-minutes."]}}